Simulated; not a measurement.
{"title": "C in place of As, by its depth in GaAs(111)B-2×2", "sort": "surface segregation", "process": "epitaxy on GaAs from the vapour, or its doping, pretreatment or contamination", "equation": "C (deep) + As (shallow) → C (shallow) + As (deep)", "surface": "GaAs(111)B-2×2: one As trimer and one rest atom in each 2×2 unit. It is clean.", "series": [{"series": "surface segregation, as the face changes (dopant: C; its sublattice: anion sites; crystal: GaAs; cover: none)", "what_changes": "the face", "here": "(111)B-2×2"}, {"series": "surface segregation, as the dopant changes (its sublattice: anion sites; crystal: GaAs; face: (111)B-2×2; cover: none)", "what_changes": "the dopant", "here": "C"}, {"series": "surface segregation, as the crystal changes (dopant: C; its sublattice: anion sites; face: (111)B-2×2; cover: none)", "what_changes": "the crystal", "here": "GaAs"}], "method": {"slab": "The slab has 10 atomic layers, and was built at the bulk's r²SCAN+rVV10 lattice constants. Its lowest two layers are held, as is the underside's ending of H on three dangling bonds in four and AsH₃ on the fourth. The top's reconstruction and cover were chosen, and weren't tested against others. The dopant was relaxed from the lattice's sites. No other form, such as an interstitial, was searched for. For this record DFT relaxed all but the 45 held atoms of the slab's 150 (Ga₆₀As₇₁CH₁₈), in a periodic cell of 13.83 by 13.83 Å at 60° (1.66 nm²) that is 32.5 Å high.", "dft": "Plane-wave PAW DFT in our DFT code, with a cutoff of 510 eV (around which the plane waves fade out), a 2×2 mesh of k-points shifted from Γ by 0.5 and 0.5 of a step, Gaussian smearing of 0.02 eV and a dipole correction. Structures were converged on r²SCAN+rVV10's own forces, to 0.03 eV/Å unless a doubt says otherwise, by our optimiser, in which a learned potential only chooses the next point. Each energy is then a single point with a search for lower electronic states, magnetic ones included. The values in HSE06-D3(BJ), rev-vdW-DF2, RPBE and ωB97M-V are such single points on r²SCAN+rVV10's structures, and not those methods' own minima or saddles. RPBE has no dispersion term, so can put a state that dispersion binds, as it does a large adsorbed molecule, far too high.", "search": "Each slab was relaxed by DFT from the built lattice, with no search for rebuilt forms, so a lower form may exist.", "warnings": "The optimiser's points go through the program's interface for dynamics, which can warn of a trajectory's energy whenever the search jumps to an unrelated structure. A real change of electronic state at a given structure shows against its single point, and is then listed as a doubt."}, "known_errors": ["This sort of step missed our check against measurements. Against 6 measured segregation enthalpies on Si(001) and Ge(001), r²SCAN+rVV10 was off by 0.29 eV on average (53% of their mean size), and too low in 4. On the same structures the error was 0.30 eV (53%) in HSE06-D3(BJ), 0.26 eV (47%) in rev-vdW-DF2, 0.28 eV (51%) in RPBE. Of 9 differences over 0.3 eV between those cases, r²SCAN+rVV10 had the right sign in 8, and was off by 0.39 eV (72%) on average. The references are all one laboratory's, from growth that may not have reached equilibrium, and no compound was checked.", "On our structures, mostly of non-metals, VASP's single points repeated 133 of r²SCAN+rVV10's barriers to 0.008 eV on average (1% of their mean size), and 159 reaction energies to 0.012 eV (1%). A finer k-mesh moved such values by under 0.01 eV on average (under 1%), and by 0.17 eV at most.", "Segregation energies can depend more on the k-mesh than that average, where the dopant gives a carrier. A dopant can also give its carrier to the surface's own states, and its energy then needn't have levelled off by the deep reference's layer.", "Energies are electronic ones, extrapolated to no smearing, with no zero-point, thermal or entropy terms and no spin–orbit coupling. They hold for this slab and coverage, and the slab's size wasn't varied for this case."], "values": [{"quantity": "segregation energy to an adatom's place", "definition": "The neutral slab's energy with the C atom there, less that with it in the fifth atomic layer, so it's negative where the shallower site is favoured. There is one C atom to 166 Å² of the face, so neither state is the dilute bulk's. Where a layer has several such sites, the lowest counts.", "eV": {"r²SCAN+rVV10": 0.26, "HSE06-D3(BJ)": -0.11, "rev-vdW-DF2": 0.72, "RPBE": 0.74}, "agreement": "The slab's 3 methods with dispersion disagree on the sign, and span 0.83 eV, or 319% of r²SCAN+rVV10's value. RPBE, without dispersion, has the same sign as r²SCAN+rVV10."}, {"quantity": "segregation energy to the top atomic layer (a site that bears an adatom)", "definition": "As for the value before, at this site.", "eV": {"r²SCAN+rVV10": 0.11, "HSE06-D3(BJ)": 0.08, "rev-vdW-DF2": 0.11, "RPBE": 0.06}, "agreement": "The slab's 3 methods with dispersion agree on the sign, and span 0.03 eV, or 27% of r²SCAN+rVV10's value. RPBE, without dispersion, has the same sign as r²SCAN+rVV10."}, {"quantity": "segregation energy to the top atomic layer (a threefold site)", "definition": "As for the value before, at this site.", "eV": {"r²SCAN+rVV10": 0.19, "HSE06-D3(BJ)": -0.03, "rev-vdW-DF2": 0.59, "RPBE": 0.43}, "agreement": "The slab's 3 methods with dispersion lie on both sides of zero, and span 0.62 eV, or 326% of r²SCAN+rVV10's value. RPBE, without dispersion, has the same sign as r²SCAN+rVV10."}, {"quantity": "segregation energy to the third atomic layer", "definition": "As for the value before, at this site.", "eV": {"r²SCAN+rVV10": -0.3, "HSE06-D3(BJ)": -0.32, "rev-vdW-DF2": -0.27, "RPBE": -0.29}, "agreement": "The slab's 3 methods with dispersion agree on the sign, and span 0.05 eV, or 17% of r²SCAN+rVV10's value. RPBE, without dispersion, has the same sign as r²SCAN+rVV10."}], "notes": ["In HSE06-D3(BJ) the total moment of 3 of the states doesn't fit the number of electrons, since levels are partly filled over the k-points. A state with a gap may lie lower in that method."], "states": {"about": "All of these are r²SCAN+rVV10's, unless a key names another method. An atom's number is its place in the cell, and a bonded neighbour is any atom within about 1.3 times the sum of the covalent radii, which at a saddle can be a mere contact. Bader's charges are left out where their basins were doubtful, and on a slab with covalent bonds between like atoms, where their signs can mislead. Löwdin's are on another scale, and are too positive by the electrons that their orbitals miss, as their mean shows. Atoms' moments are Hirshfeld's. A slab's gap and edges are those of the whole thin slab at its k-points, surface states and underside included, so they aren't the material's own. Those points omit Γ, so they can overstate even the slab's gap, and serve only to compare states. The dipole is the whole cell's, and is positive where its positive end is on top.", "each": [{"state": "C in an adatom's place", "formula": "Ga₆₀As₇₁CH₁₈", "forms_relaxed_by_dft": 1, "bonded_neighbours_Å": {"C147": "As7 1.91, As146 1.93, As145 1.93"}, "loewdin_charges_e": {"C147": -0.52, "mean of all atoms": 0.03}, "moments_muB": {"cell": 1.0, "C147": 0.49}, "gap_eV": {"r²SCAN+rVV10": 0.93, "HSE06-D3(BJ)": 1.3}, "band_edges_from_the_vacuum_eV": {"r²SCAN+rVV10": {"highest_filled": -5.22, "lowest_empty": -4.29}, "HSE06-D3(BJ)": {"highest_filled": -5.39, "lowest_empty": -4.08}}, "dipole_e_Å": -1.53, "positions_Å": "As7 8.12 5.91 22.72; As145 8.24 3.21 24.93; As146 10.39 4.45 24.93; C147 8.64 5.00 24.32"}, {"state": "C in the top atomic layer (a site that bears an adatom)", "formula": "Ga₆₀As₇₁CH₁₈", "forms_relaxed_by_dft": 1, "bonded_neighbours_Å": {"C7": "As147 1.99, Ga18 2.02, Ga21 2.06, Ga19 2.06"}, "loewdin_charges_e": {"C7": -0.71, "mean of all atoms": 0.03}, "gap_eV": {"r²SCAN+rVV10": 0.0, "HSE06-D3(BJ)": 0.0}, "dipole_e_Å": -1.83, "positions_Å": "C7 8.14 5.86 22.59; Ga18 9.06 4.29 21.72; Ga19 6.12 5.81 22.16; Ga21 9.20 7.58 22.16; As147 8.34 5.53 24.54"}, {"state": "C in the top atomic layer (a threefold site)", "formula": "Ga₆₀As₇₁CH₁₈", "forms_relaxed_by_dft": 1, "bonded_neighbours_Å": {"C5": "Ga15 1.98, Ga19 1.98, Ga17 1.98"}, "loewdin_charges_e": {"C5": -0.61, "mean of all atoms": 0.03}, "moments_muB": {"cell": 1.0, "C5": 0.67}, "gap_eV": {"r²SCAN+rVV10": 1.21, "HSE06-D3(BJ)": 1.63}, "band_edges_from_the_vacuum_eV": {"r²SCAN+rVV10": {"highest_filled": -5.21, "lowest_empty": -4.0}, "HSE06-D3(BJ)": {"highest_filled": -5.37, "lowest_empty": -3.74}}, "dipole_e_Å": -1.52, "positions_Å": "C5 4.61 3.99 22.43; Ga15 5.59 2.30 22.11; Ga17 2.66 3.99 22.11; Ga19 5.59 5.68 22.11"}, {"state": "C in the third atomic layer", "formula": "Ga₆₀As₇₁CH₁₈", "forms_relaxed_by_dft": 2, "bonded_neighbours_Å": {"C30": "Ga18 1.98, Ga44 2.02, Ga41 2.02, Ga40 2.03"}, "loewdin_charges_e": {"C30": -0.76, "mean of all atoms": 0.03}, "gap_eV": {"r²SCAN+rVV10": 0.0, "HSE06-D3(BJ)": 0.0}, "dipole_e_Å": -1.69, "positions_Å": "Ga18 9.23 3.99 21.35; C30 9.23 3.99 19.37; Ga40 10.20 2.30 18.81; Ga41 7.28 3.99 18.81; Ga44 10.20 5.67 18.81"}, {"state": "C in the fifth atomic layer", "formula": "Ga₆₀As₇₁CH₁₈", "forms_relaxed_by_dft": 2, "bonded_neighbours_Å": {"C53": "Ga41 2.03, Ga65 2.03, Ga67 2.04, Ga64 2.05"}, "loewdin_charges_e": {"C53": -0.74, "mean of all atoms": 0.03}, "gap_eV": {"r²SCAN+rVV10": 0.0, "HSE06-D3(BJ)": 0.0}, "dipole_e_Å": -1.56, "positions_Å": "Ga41 6.88 3.99 18.28; C53 6.90 3.99 16.25; Ga64 7.88 2.32 15.60; Ga65 5.00 3.98 15.54; Ga67 7.88 5.66 15.61"}]}, "run_times": ["r²SCAN+rVV10 relaxation in our DFT code, with the learned potential PET-MAD choosing the steps, 7 runs (150 atoms): 1,239 to 4,899 s each on 32 vCPUs (AMD EPYC, Intel Xeon).", "r²SCAN+rVV10 single point in our DFT code, with a search for lower electronic states, 7 runs (150 atoms): 312 to 982 s each on 32 vCPUs (AMD EPYC, Intel Xeon).", "rev-vdW-DF2 single point in our DFT code, with a search for lower electronic states, 5 runs (150 atoms): 215 to 774 s each on 32 vCPUs (AMD EPYC, Intel Xeon).", "RPBE single point in our DFT code, with a search for lower electronic states, 5 runs (150 atoms): 215 to 1,123 s each on 32 vCPUs (AMD EPYC, Intel Xeon).", "HSE06-D3(BJ) single point in our DFT code, with a search for lower electronic states, 5 runs (150 atoms): 60 to 68 s each on one H100.", "ωB97M-V single point in our DFT code, with a search for lower electronic states (150 atoms): 203 s on one H100."]}